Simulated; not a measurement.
{"formula": "KZr(HPO4)(PO4)", "space_group": "P2/c", "property": "point defect", "of": {"defect": "Al on Zr's site"}, "method": {"name": "r²SCAN supercell at one k-point, searched from several starting structures in PBEsol, corrected for its size, and set against HSE06's band edges", "program": "VASP 6.6.1, with our DFT code for the band edges and the permittivity, and pydefect 0.10.1 for the correction", "known_error": "Twenty-four acceptors' levels were 0.26 eV from measured ones on average, and mostly too deep; formation energies were 0.5 eV off for Schottky and Frenkel pairs, nearly all in halides, and a like calculation of neutral oxygen vacancies was 0.8 eV off."}, "notes": ["Charges from +3 to −1 were calculated, in a supercell of 104 atoms whose images lie 10.7 Å apart. There, at one mean-value k-point, away from Γ, VASP relaxed 15 defect structures with PBEsol, and then, with r²SCAN, the best at each charge that the defect held. A relaxation stops, often at its first step in the second functional, once it is predicted to gain under 4 meV more in the first or 8 meV in the second, and that gain is counted. One that runs out of steps may have up to 50 meV left. The size correction (after Kumagai and Oba) uses a static permittivity of 7.7 to 8.5 by axis.", "Only the nearest neighbours are listed, so longer bonds may be left out.", "The remaining notes are on the crystal's structure and ground state.", "The gap in r²SCAN is typically 20 to 30% too narrow, by our tests."], "caution": "Some of these results are doubtful; see the notes after them.", "structure": {"cell": {"a": 9.278, "b": 5.382, "c": 16.589, "beta": 114.28}, "sites": [["K", "2e", 0, 0.0244, 0.25], ["K", "2f", 0.5, 0.9381, 0.25], ["Zr", "4g", 0.2527, 0.2256, 0.4982], ["H", "4g", 0.2528, 0.4634, 0.2425], ["P", "4g", 0.1627, 0.2733, 0.111], ["P", "4g", 0.3347, 0.2747, 0.8847], ["O", "4g", 0.0126, 0.2408, 0.4098], ["O", "4g", 0.1942, 0.4925, 0.5698], ["O", "4g", 0.2263, 0.0418, 0.0839], ["O", "4g", 0.254, 0.296, 0.7846], ["O", "4g", 0.2548, 0.2913, 0.2142], ["O", "4g", 0.2639, 0.0554, 0.9161], ["O", "4g", 0.3126, 0.4857, 0.4285], ["O", "4g", 0.4874, 0.2223, 0.5865]], "relaxed_in": "r²SCAN", "starting_structure": "a calculated one from the Materials Project"}, "values": {"stable_charges": null, "transition_levels": null, "formation_energy_with_fermi_level_at_valence_band_top_eV": null, "formation_energy_with_fermi_level_in_mid_gap_eV": null}, "ground_state": {"method": "r²SCAN", "program": "our DFT code", "energy_above_hull_meV_per_atom": 5, "magnetic_order": "none"}, "notes_on_the_results": {"notes": ["The band edges are HSE06's, by our DFT code, 6.2 eV apart. Aligned by the mean electrostatic potential, HSE06's valence-band top lies 0.81 eV below r²SCAN's, and its conduction-band bottom 0.36 eV above r²SCAN's, whose gap is 5.01 eV with the supercell's settings. Unless it is said below, a deep level stays put while those edges move, so its depth changes by that edge's shift.", "The defect's levels aren't settled, since at a charge of +2 a run didn't finish or didn't settle.", "The study goes on without counting those runs of the defect, so none of the numbers below is settled. That leaves no calculated state at a charge of +2, though one there may be stable. It may lie far lower, so any formation energy below may be far too high, and any charge beyond those that were calculated is a guess. As the Fermi level rises through the gap, the defect's charge goes from 0 to −1. (0/−1) lies 2.04 eV above the valence-band top and 4.14 eV below the conduction-band bottom: its hole traps itself on a pair of O that were 2.51 Å apart. That comes from the closed shell's own orbital, counted from the band edge, which avoids the self-interaction that spreads such a carrier. This level moves with that edge, so HSE06's shift is no part of its depth. A missing state could only deepen the acceptor level.", "At a charge of −1, it has 6 O at 1.88 to 1.94 Å, where Zr had 6 O at 2.03 to 2.11 Å. At a charge of 0 the defect has the trapped hole. It is shared by two O, which close from 2.51 to 2.32 Å and hold 64% and 27% of its orbital. Another bond of 1.56 Å, between one H and one O, shortens by 0.54 Å. Farther out, one H at 2.71 Å moves most, by 0.58 Å.", "Formation energy, not settled: 0.50 eV with the Fermi level in mid-gap (1.55 eV at the valence-band top and −2.59 eV at the conduction-band bottom), under the conditions of growth that favour the defect most, with chemical potentials, counted from the elements at 0 K, of −6.76 eV for Al and −9.32 eV for Zr, in equilibrium with O₂ gas at 1000 K and 1 bar, solid KH₂PO₄ from the Materials Project, solid KZr₂(PO₄)₃ from the Materials Project, solid KAlP₂O₇ from the Materials Project and solid KAl(HPO₄)₂·H₂O from the Materials Project. Where the energy is below zero, the defect would form until it had moved the Fermi level. These energies put the crystal 5 meV per atom above its competing phases of other formulas, which is within the functional's error, so it is taken as level with them, which narrows the chemical potentials' range or fixes them.", "At a charge of 0 the defect can capture an electron from the conduction-band bottom, which frees 4.14 eV. Its luminescence isn't settled, since its levels aren't, so these numbers are only for information. The atoms then move, by 3.3 amu^½ Å in mass-weighted distance, and give 2.01 eV to phonons, so the emission peaks at 2.13 eV. Of that relaxation, 0.50 eV is the correction for the cell's size, mostly for the ions' polarisation beyond it. The motion and its forces are only those within the cell. By the forces that set off that motion, the phonons' mean energy is 93 meV, and so the Huang–Rhys factor is 22. That makes the band 1.02 eV wide at half its height in the cold, and 1.05 eV at 300 K. The two states' parabolas cross 0.56 eV up, which is the classical barrier to capture without light. Any error in HSE06's gap passes into these energies.", "At a charge of +2 at least one starting structure didn't settle, or rearranged the whole cell, and is left out.", "These further numbers aren't settled. A state at a charge of +1 isn't counted, since this method can't put a further, loosely held hole on the same footing as the trapped first one. If it is counted, then by r²SCAN's own states, at +2, +1, 0 and −1, without the trapped one, (+1/−1) lies 0.95 eV above the valence-band top."]}, "run_times": {"this_property": ["Our DFT code, r²SCAN single point (52 atoms, 12 k-points): 11 s on 16 vCPUs (AMD EPYC).", "Our DFT code, HSE06 single point with band energies (52 atoms, 8 k-points, bands at 3 k-points): 2.7 min on 32 vCPUs (AMD EPYC).", "Our DFT code, r²SCAN single point with band energies (52 atoms, 30 k-points, bands at 4 k-points): 17 s on 16 vCPUs (AMD EPYC).", "Our DFT code, r²SCAN DFPT Γ-point phonons, permittivity and Born charges with their ground state (52 atoms, 12 k-points, further k-points of its own for the field's response): 2.7 min on 16 vCPUs (AMD EPYC).", "pydefect, finite-size charge corrections, 23 runs: 2 to 5 s each on 4 vCPUs, summing to 66 s.", "Its runs, timed or not, include those on the perfect crystal, and any on an element, but not those behind its hull of competing phases."]}}